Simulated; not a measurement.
{"formula": "Cu2PdAsSe4", "space_group": "I-4", "property": "optical response and colour of a metal", "method": {"name": "r²SCAN", "program": "dft", "known_error": "In our tests on 21 metals, its reflectance near 633 nm missed the measured one by 4 percentage points in the median, but by 19 to 28 in copper, TiN and AuAl₂, and in an earlier test by 38 in VN."}, "notes": ["The spectrum is that of independent particles, without local fields or spin–orbit coupling. The free electrons' damping isn't calculated, but taken as 0.1 eV. The transitions between bands are smeared by 0.1 eV, and their lifetimes, which would smooth peaks and dips, are left out.", "A reflectance is a flat surface's at normal incidence, and the colour is that of its mirror reflection in daylight. They and ε are means over polarisations. The film is free-standing and has that mean ε, and the sunlight is AM1.5G. The sphere is far smaller than the wavelength, and a value for a range is a mean over photon energy. The dip is the lowest clear local minimum from 390 to 750 nm, and its place is only rough.", "r²SCAN puts the filled d bands of Cu too high, so any transitions from them begin too low, in a true metal by some tenths of an eV.", "The lowest plasmon is taken as the first energy at which ε₁ rises through zero with an ε₂ under 2, or under 5 if that zero is sharp. The strongest peak of energy loss can lie far higher. Over 8 eV ε₁ often grazes zero, so the plasmon can be many eV wide, and another zero could have counted. Its energy hasn't been tested against measurement."], "values": {"unscreened_plasma_energy_of_free_electrons_eV": 2.97, "least_unscreened_plasma_energy_over_polarisations_eV": 2.91, "polarisation_of_plasmon_and_onset": "none, as they are those of the mean ε", "lowest_plasmon_eV": 17.0, "interband_onset_eV": null, "reflectance_percent": {"450 nm": 36, "550 nm": 35, "633 nm": 30, "650 nm": 29}, "permittivity_at_633_nm": {"ε1": 4.7, "ε2": 7.2}, "dip_in_reflectance": {"wavelength_nm": 670, "reflectance_percent": 29}, "interband_ε2": {"0.5 eV": 36, "0.75 eV": 22, "1 eV": 19, "1.25 eV": 13, "1.5 eV": 8.2, "2 eV": 7.5, "3 eV": 7.9, "5 eV": 5.2}, "colour_CIELAB": {"L*": 65, "a*": -4, "b*": -2, "C*": 4}, "sunlight_absorbed_by_an_opaque_piece_percent": 56, "daylight_through_a_10_nm_film_percent": 43, "width_of_hyperbolic_range_eV": 0.0, "absorption_of_a_small_sphere_in_water_um2_per_um3": {"400 to 700 nm": 19, "700 to 1350 nm": 13}, "mean_interband_ε2_from_800_to_2500_nm": 18}, "structure": {"cell": {"a": 5.522, "c": 11.59}, "sites": [["Cu", "2a", 0, 0, 0], ["Cu", "2c", 0, 0.5, 0.25], ["Pd", "2b", 0, 0, 0.5], ["As", "2d", 0, 0.5, 0.75], ["Se", "8g", 0.2372, 0.2519, 0.1238]], "relaxed_in": "r²SCAN", "starting_structure": "a calculated one from the Alexandria database"}, "ground_state": {"method": "r²SCAN", "program": "dft", "energy_above_hull_meV_per_atom": 123, "magnetic_order": "none"}, "notes_on_the_results": {"notes": ["The free electrons' plasma energy is 2.97 eV (2.9 across c and 3.1 along c). The mean ε₁ first rises through zero at 1.61 eV, but with an ε₂ of 7.1 that is too damped to count as a plasmon. The lowest zero that is sharp, or has little loss, is the plasmon at 17.00 eV.", "Up to 8 eV, the mean ε₂ of the transitions between bands has local peaks of 10 at 2.5 eV and 8.4 at 6.4 eV. It is already over 1 at 0.3 eV, the lowest energy that is looked at, so no onset is given. A clear window, in which it stays under 1 just above the plasmon, is looked for only where the plasmon lies under 5 eV.", "Between 0.5 and 5 eV, a small sphere of it in water absorbs with its most prominent peak at 3.65 eV, where its cross-section for each volume is 46 μm² per μm³ and ε is 0.27 + 5.7i for the polarisation that absorbs most. The sphere's plasmon needs ε₁ near −3.5 and a small ε₂.", "From 6.60 eV to 6.98 eV, ε₁ is negative for one polarisation and positive for another, and that is the widest of several such stretches. But to count as hyperbolic it has to be larger in size than ε₂ in both, and no such range is 0.05 eV wide. Within that stretch it comes nearest at 6.67 eV, where ε is 0.33 + 7.4i across c and −0.29 + 7.2i along c."]}, "run_times": {"this_property": ["r²SCAN single point with independent-particle optics (8 atoms, 432 k-points, 124 bands, k·p interpolation between the k-points): 3.4 min on 4 vCPUs (Intel Xeon)."]}}